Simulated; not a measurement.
{"formula": "CaCuP2O7", "space_group": "P-1", "property": "magnetic ground state among collinear orders", "method": {"name": "r²SCAN+U (U = 3 eV on Cu)", "program": "dft", "known_error": "It can choose the wrong order, or give one to a crystal that really has none, and on three antiferromagnets of divalent Cu in our tests, r²SCAN with a U made the strongest coupling 1.3 to 1.9 times the measured one. Its competing phases and elements may have used any of our builds. Put on one zero, their energies agreed within 0.13 meV per atom in nine of ten, but about one magnetic run in fifty ended in another state."}, "notes": ["The moments are spins alone, and a site's is that within a sphere whose radius is about 0.4 of its atom's shortest bond.", "A label such as O1 counts that element's sites, in the structure's order.", "In our tests on ten oxides and oxychlorides of divalent Cu, the gap in r²SCAN with a U missed measured ones by 0.4 eV on average, and was from 1.0 too narrow to 0.4 too wide."], "caution": "Some of these results are doubtful; see the notes after them.", "structure": {"cell": {"a": 6.174, "b": 6.383, "c": 7.004, "alpha": 82.26, "beta": 89.17, "gamma": 68.22}, "sites": [["Ca", "2i", 0.2171, 0.2658, 0.3758], ["Cu", "2i", 0.2302, 0.8876, 0.8354], ["P", "2i", 0.2567, 0.7777, 0.3718], ["P", "2i", 0.3376, 0.3496, 0.8805], ["O", "2i", 0.1002, -0.0119, 0.2365], ["O", "2i", 0.1381, 0.6234, 0.4603], ["O", "2i", 0.1655, 0.594, 0.8732], ["O", "2i", 0.2481, 0.1974, 0.7844], ["O", "2i", 0.3747, 0.8612, 0.5173], ["O", "2i", 0.4489, 0.6239, 0.2428], ["O", "2i", 0.4405, 0.2452, 0.0849]], "relaxed_in": "r²SCAN+U (U = 3 eV on Cu)", "starting_structure": "a calculated one from the Materials Project"}, "values": {"magnetic_order": "antiferromagnetic", "kind_of_order_is_decided_in_this_method": true, "net_moment_μB_per_formula_unit": 0.0, "site_moments_μB": {"Cu": [0.76, -0.76], "O1": [0.04, -0.04], "O3": [0.03, -0.03], "O4": [0.04, -0.04], "O7": [0.04, -0.04]}, "list_of_orders": [{"order": "the ground state's order (spins opposed in none of the Cu–Cu pairs at 3.62 Å, none at 4.81 Å, all at 5.08 Å and none at 5.27 Å)", "energy_meV_per_magnetic_atom": -4.5}, {"order": "spins opposed in all of the Cu–Cu pairs at 3.62 Å, none at 4.81 Å, all at 5.08 Å and none at 5.27 Å", "energy_meV_per_magnetic_atom": -4.5}, {"order": "spins opposed in none of the Cu–Cu pairs at 3.62 Å, none at 4.81 Å, all at 5.08 Å and all at 5.27 Å", "energy_meV_per_magnetic_atom": -4.4}, {"order": "spins opposed in all of the Cu–Cu pairs at 3.62 Å, none at 4.81 Å, all at 5.08 Å and all at 5.27 Å", "energy_meV_per_magnetic_atom": -4.4}, {"order": "parallel spins", "energy_meV_per_magnetic_atom": 0}]}, "ground_state": {"method": "r²SCAN+U", "program": "dft", "energy_above_hull_meV_per_atom": 13}, "notes_on_the_results": {"notes": ["By their coarse meshes of k-points, the list's energies can be several meV off.", "The crystal lies 13 meV per atom above another structure of this formula, a measured one (COD 1001428) in space group P2_1/c.", "Spins are parallel out to 4.81 Å, and opposed in all of the Cu–Cu pairs at 5.08 Å and in none at 5.27 Å. The spins form (010) layers 1.3 to 4.6 Å apart, two up and two down.", "This is the lowest state found from 17 collinear starts. The list's distances and energies, per Cu, are from rougher runs with fewer k-points, on the structure relaxed from parallel spins. With the full k-points, and relaxed only where that promised a gain, this state lies 4.5 meV per Cu below parallel spins. Relaxing this order promised next to no gain, so its structure is the one to which the parallel start relaxed. The list leaves out further states, from −2.2 up.", "The electrons with a U may settle in several states, and this is the lowest that a search found in this cell."]}}